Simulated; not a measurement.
{"formula": "BaIn2Se4", "space_group": "I422", "property": "Bader charges", "method": {"name": "r²SCAN+rVV10, with Bader's analysis of the density", "program": "our DFT code", "known_error": "In our tests on over 100 crystals, our DFT code's and VASP's mean charges of an element differed by 0.01 e in the median, and by about 0.3 e at most, in perchlorates, where our DFT code's match a calculation with all the electrons."}, "notes": ["A Bader charge is not an oxidation state: in a salt it's usually smaller, and in an alloy it also counts how the atoms share the space.", "Our own script averages the atoms' charges, and gives any maximum of the density on a bond between two like atoms of a non-metal or metalloid to those atoms.", "The remaining notes are on the crystal's structure and ground state.", "The gap in r²SCAN+rVV10 is typically 20 to 30% too narrow, by our tests."], "caution": "The crystal's structure or ground state is in some doubt; see the notes after the results.", "values": {"mean_charges_e": {"Ba": 1.5, "In": 1.12, "Se": -0.93}, "mean_basin_volumes_Å3": {"Ba": 28.0, "In": 19.3, "Se": 36.4}}, "structure": {"cell": {"a": 8.036, "c": 6.711}, "sites": [["Ba", "2a", 0, 0, 0], ["In", "4c", 0, 0.5, 0], ["Se", "8j", 0.1755, 0.6755, 0.25]], "relaxed_in": "r²SCAN+rVV10", "starting_structure": "a calculated one from the Alexandria database"}, "ground_state": {"method": "r²SCAN+rVV10", "program": "our DFT code", "energy_above_hull_meV_per_atom": 28, "magnetic_order": "none"}, "notes_on_the_results": {"notes": ["The basins leave out 2% of the cell, where the density is under 0.001 electrons per bohr³.", "The remaining notes are on the crystal's structure and ground state.", "The crystal lies 28 meV per atom above another structure of this formula, one from the Materials Project in space group Fddd."]}, "run_times": {"this_property": ["Our DFT code, r²SCAN+rVV10 single point with Bader charges (7 atoms, 192 k-points): 16 s on 4 vCPUs (AMD EPYC)."]}}